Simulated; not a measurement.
{"formula": "Pb2SCl2", "space_group": "P-3m1", "property": "refractive index and optical absorption", "method": {"name": "r²SCAN+rVV10 by independent particles, moved to HSE06's gap, without excitons, local fields, phonons or spin–orbit coupling", "program": "dft", "known_error": "In our tests on 54 crystals with direct gaps over 1.2 eV, it missed the refractive index measured below the gap by 3% on average, while Abbe numbers were about a quarter too high, and absorption near the edge was often only half the measured."}, "notes": ["Local fields would lower the index and the absorption most for light polarised perpendicular to its layers. In our tests on four layered semiconductors, that index less the one within the layers was 0.2 to 0.6 too high, so a large birefringence may be half the real one, and a small one many times too small or of the wrong sign. If p, d or f levels of Pb form a band edge, spin–orbit coupling mixes them, which can brighten a weak or forbidden transition, though not one that parity forbids, and can shrink the spread between polarisations.", "The onsets share the error of HSE06's gap. In our tests on ten halides of Tl or Pb, HSE06 without spin–orbit coupling missed the measured gap by 0.3 eV on average, either way.", "In our tests on five halides of Tl or Pb, HSE06's gap with the coupling was 0.4 to 1.0 eV narrower than the measured one.", "The remaining notes are on the crystal's structure and ground state.", "Without spin–orbit coupling, the gap in r²SCAN+rVV10 of a compound of Pb, Bi or Po can be far wider than the real one, as it is in PbTe and Bi₂Te₃.", "With spin–orbit coupling a gap in r²SCAN+rVV10 is usually too narrow, so it needn't be nearer the real one than the gap without."], "caution": "Some of these results are doubtful; see the notes after them.", "structure": {"cell": {"a": 4.29, "c": 8.957}, "sites": [["Pb", "2d", "1/3", "2/3", 0.1892], ["S", "1a", 0, 0, 0], ["Cl", "2d", "1/3", "2/3", 0.6443]], "relaxed_in": "r²SCAN+rVV10", "starting_structure": "a calculated one from the Alexandria database"}, "values": {"refractive_index_at_long_wavelengths": 2.52, "electronic_permittivity": 6.33, "refractive_index_at_589_nm": 2.72, "refractive_index_at_589_nm_by_polarisation": {"across c": 2.77, "along c": 2.62}, "birefringence_at_long_wavelengths": 0.126, "birefringence_at_589_nm": 0.148, "abbe_number": null, "onset_of_direct_absorption_at_1_per_μm_eV": 2.93, "onset_above_band_gap_eV": 0.6, "onset_of_direct_absorption_at_10_per_μm_eV": 3.47, "direct_absorption_at_589_nm_per_μm": 0, "efficiency_of_an_ideal_solar_cell_0.5_μm_thick_by_direct_absorption_percent": 8.1}, "ground_state": {"method": "r²SCAN+rVV10", "program": "dft", "energy_above_hull_meV_per_atom": 65, "magnetic_order": "none"}, "notes_on_the_results": {"notes": ["Every transition is moved up by 0.40 eV, which makes the least direct gap 2.33 eV, as in HSE06. That is also its band gap.", "The transition across r²SCAN+rVV10's least direct gap, at Γ, is weak: its Kane energy 2|p|²/m is 0.35 eV, as a mean over polarisations (0.00 across c and 1.0 along c). The first transition at that point whose mean Kane energy is 1 eV or more lies 1.24 eV higher.", "Direct absorption that is under 1 per μm, but can still matter in a thick piece, begins at the least direct gap of 2.33 eV.", "Some polarisation reaches 1 per μm at 2.44 eV, and at 3.09 eV all of them do, a spread of 0.65 eV. By axis, it is first reached at 3.09 eV across c and 2.44 eV along c.", "Up to 9 eV, the mean ε₂, smoothed by 0.1 eV, has a peak of 19 at 4.8 eV.", "The mean index rises by 0.1830 from 656 to 486 nm, for an Abbe number of 9.4, which doesn't count, since the crystal absorbs at or near those wavelengths.", "Sunlight (AM1.5G) offers 8.6 mA/cm² above the band gap of 2.33 eV, of which a film 500 nm thick on a mirror, with no reflection at its front, absorbs 4.4. With only the radiative loss of a perfect absorber with that gap, a film's efficiency would be 8.1%.", "Spin–orbit coupling, which is left out, narrows the least direct gap by 0.49 eV, and may move the onsets by as much. The absorption at 589 nm could then be much stronger. A solar cell's efficiency could be far from this one.", "The remaining notes are on the crystal's structure and ground state.", "The crystal's relaxation moved far from the starting structure.", "The crystal's relaxation began in space group C2/m with 5 atoms in the primitive cell, and ended within 0.03 Å of the higher symmetry of space group P-3m1."]}, "run_times": {"this_property": ["HSE06 single point with band energies (5 atoms, 81 k-points, bands at 6 k-points): 12 s on 16 vCPUs (Intel Xeon).", "r²SCAN+rVV10 single point with independent-particle optics, 2 runs (5 atoms, 120 k-points): 23 s (1 k-point for the optics, 10 empty bands) and 4.9 min (26 empty bands, k·p interpolation between the k-points) on 4 vCPUs (Intel Xeon).", "Together these used 24 vCPU-minutes."]}}